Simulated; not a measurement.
{"material": "amorphous SiO₂/largely crystalline HfO₂ with an oxide layer of Pa, at 3.6×10¹⁴ cations/cm²", "family": "thinner and thicker dipole layers between amorphous silica and largely crystalline hafnia", "design": {"dopant": "Pa", "codopant": null, "share": 50, "cations": 4}, "added_cations_1e14_per_cm2": {"Pa": 3.63}, "method": "Learned potentials made this structure. NEP89 quenched the two films, and PET-MAD relaxed them, and then, with every mass set to 25 u, melted the middle of the stack at 5000 K, held it at 3200 K for 4.5 ps, cooled it to 1400 K in 9 ps and then to 100 K, and relaxed it. r²SCAN at 500 eV (PAW, Γ point, dipole correction) then relaxed it for up to 12 steps, towards 0.12 eV/Å. Atoms tagged 0 stayed where the potentials put them, and those tagged 2 moved as one body. The undoped stacks' and crystalline oxides' values were calculated beforehand in the DFT code, with the same PAW files. A threshold shift is the vacuum step of a blank, which is the same stack with a layer of HfO₂, less this stack's. The blank's layer has as many cations as this one. What HSE06 adds to the blank is taken from a blank with eight. No cell was tested for whether bonds still join the silica to the hafnia.", "check_against_measurements": "At this dose the method failed its check. With La, Al and Y, mean shifts from the blank were 0.165 V off, where predicting no shift gives 0.166, though the three came out in the measured order. From the stack with no layer, which wasn't the check's zero, they were 0.05 V off. The measured values were interpolated or scaled from other doses, and the other elements and quantities are unchecked at this one. No measured shift was compared for Pa.", "limits": "There is no silicon channel, gate metal or fixed charge, and the layer was put at the interface by hand. The potentials have no explicit long-range electrostatics. PET-MAD's energies favour large dipoles more than r²SCAN's do, so it probably exaggerates differences between layers. The slab's free faces can set its gap. The melt's height is fixed by an assumed volume for each oxide, which the added thickness mostly repeats.", "note": "This is one small glass. Its step scatters from glass to glass by 0.6 to 1.2 V, depending on the layer, so only the mean of many is a prediction. A state's shares are as the DFT code divides it among the atoms, and another division would give other shares.", "zero_of_the_shifts": "The blank only adds HfO₂ to HfO₂, which should shift nothing, yet its vacuum step lies 0.21 ± 0.05 V from that of the stack with no layer, for an unknown cause. So the zero of these shifts is unsure by about that much, and those from the blank were mostly more negative than the measured ones.", "threshold_shift_of_all_cells_V": {"mean": -0.233, "standard_error": 0.067, "cells": 126, "mean_from_the_stack_with_no_layer": -0.027}, "r2SCAN": {"vacuum_step_hafnia_less_silica_eV": -1.154, "slab_gap_eV": 2.963, "highest_filled_state_shares": {"Si": 0.01, "O": 0.74, "Hf": 0.01, "Pa": 0.24}, "lowest_empty_state_shares": {"Si": 0.0, "O": 0.12, "Hf": 0.03, "Pa": 0.85}, "threshold_shift_V": -0.027, "largest_force_left_eV_per_angstrom": 0.078, "dopants": {"Pa": {"effective_coordination_number": 4.66, "oxygen_bond_angstrom": 2.13, "share_of_its_oxygens_on_Si": 0.32, "share_of_its_oxygens_on_Hf": 0.63}}, "Si_O_Si_bridges": 43, "oxygens_on_one_Si": 10, "O_O_bonds": 0}, "structure_from_the_learned_potentials": {"cell_angstrom": [10.5, 10.5, 28.0], "elements": "Si Si O O O Si O Si Si O O Si O O Si O O O O O O Si O O Si Si Si Si O O O Si O O O O Si O Si O O O O O Si O O O Si O O Si O Si O O Si O O O Si O Si O O O O O Si O Si O O O O Hf O Hf O Hf O O Hf O Hf Hf O O Hf O O O Hf O Hf O Hf O O O Hf O Hf O Hf Hf O Hf O O O O O O O O O O O O Hf O O O O Hf Hf O O Hf O O O Hf Hf Hf O Hf O O Hf O O O O O Pa O O O O O O O Pa O Pa Pa", "tags": "01101100010001111011011010111101100111011111110010010011101000001100010021211111222212222112121221111122111221211121212122121212122221222111221111111111111111", "positions_angstrom": [[5.265, 9.789, 6.239], [7.546, 5.74, 9.339], [10.29, 6.39, 13.916], [4.364, 3.748, 6.644], [8.578, 5.12, 10.414], [0.562, 6.719, 12.522], [2.082, 4.79, 7.294], [4.171, 7.804, 8.252], [0.012, 1.104, 6.966], [6.363, 9.27, 11.48], [4.382, 6.175, 7.972], [0.307, 8.926, 5.974], [2.952, 1.602, 7.449], [5.419, 5.018, 12.333], [10.198, 9.271, 10.862], [6.045, 2.757, 13.709], [4.791, 7.401, 12.203], [5.263, 8.869, 7.617], [10.056, 2.948, 10.911], [9.348, 0.202, 11.05], [6.665, 4.502, 8.765], [4.856, 8.746, 11.251], [1.791, 2.935, 9.173], [0.81, 10.486, 6.078], [8.867, 1.83, 11.061], [8.231, 9.89, 6.211], [2.774, 1.95, 13.505], [6.078, 6.418, 11.943], [5.735, 2.966, 11.012], [6.484, 1.513, 16.847], [0.596, 0.721, 8.464], [7.71, 2.966, 13.799], [9.16, 5.221, 15.819], [3.448, 6.298, 5.603], [4.139, 8.991, 5.313], [9.401, 10.147, 13.878], [2.46, 0.027, 11.301], [7.199, 6.962, 12.999], [2.056, 1.378, 8.782], [2.113, 6.922, 12.852], [9.447, 8.407, 9.729], [3.771, 4.365, 17.178], [6.571, 6.568, 10.378], [8.234, 2.076, 12.519], [10.069, 4.505, 10.399], [1.938, 1.124, 12.364], [1.498, 8.148, 5.183], [10.365, 4.466, 8.771], [0.131, 5.925, 15.451], [6.758, 9.815, 5.553], [2.825, 8.132, 7.394], [6.428, 3.023, 9.556], [8.307, 6.558, 8.064], [2.994, 7.885, 5.786], [4.242, 8.211, 9.811], [2.944, 0.697, 9.908], [5.21, 3.43, 12.464], [8.932, 0.849, 6.603], [6.66, 0.095, 14.021], [9.318, 9.075, 5.285], [3.603, 5.219, 6.864], [0.397, 2.699, 6.856], [4.455, 2.186, 7.251], [5.073, 0.924, 6.414], [3.663, 3.088, 12.744], [0.401, 5.534, 11.363], [5.297, 2.321, 8.65], [10.45, 8.149, 7.393], [1.056, 3.74, 7.964], [3.723, 9.726, 11.876], [9.045, 8.014, 8.222], [8.076, 9.159, 7.644], [1.918, 5.628, 22.757], [0.2, 4.282, 17.368], [8.914, 5.628, 22.753], [8.847, 8.381, 17.151], [8.927, 7.032, 18.656], [3.597, 5.786, 18.696], [0.176, 7.049, 16.705], [7.118, 0.506, 18.654], [8.907, 2.819, 22.813], [1.912, 0.378, 22.763], [0.165, 1.67, 22.391], [0.169, 0.416, 20.807], [7.403, 6.093, 14.933], [8.92, 9.507, 21.293], [8.918, 0.379, 22.765], [0.164, 3.142, 21.005], [3.666, 6.918, 22.389], [8.861, 9.8, 19.087], [5.358, 1.75, 19.084], [5.415, 8.068, 22.816], [7.182, 5.716, 18.665], [5.411, 0.377, 22.749], [1.905, 8.475, 17.33], [7.173, 0.411, 20.807], [1.916, 4.255, 21.286], [8.886, 4.538, 19.147], [1.653, 5.322, 15.433], [1.953, 4.549, 19.171], [5.381, 3.11, 17.618], [5.418, 9.681, 19.122], [8.911, 4.253, 21.287], [7.152, 5.664, 20.807], [0.146, 5.79, 18.721], [3.601, 0.597, 18.719], [8.391, 2.504, 15.179], [5.409, 4.258, 21.29], [1.918, 2.82, 22.814], [1.821, 7.035, 18.763], [1.916, 8.07, 22.815], [2.219, 8.312, 15.286], [1.9, 9.764, 19.084], [3.864, 1.795, 16.889], [7.17, 8.388, 21.004], [7.834, 4.556, 13.677], [5.411, 5.626, 22.768], [7.098, 9.537, 17.161], [3.654, 0.409, 20.802], [8.742, 1.786, 18.452], [5.416, 9.499, 21.286], [5.408, 2.818, 22.814], [5.401, 6.919, 18.98], [3.667, 8.384, 20.996], [6.978, 6.904, 16.971], [3.661, 1.668, 22.383], [0.068, 0.609, 18.542], [3.663, 3.132, 20.988], [5.126, 8.594, 15.349], [7.165, 6.917, 22.391], [0.169, 8.388, 20.994], [0.17, 5.665, 20.802], [7.158, 3.138, 20.995], [8.957, 3.214, 16.94], [0.168, 6.922, 22.385], [1.917, 9.506, 21.288], [3.67, 5.661, 20.805], [5.391, 8.263, 17.501], [1.908, 1.753, 18.643], [3.67, 7.098, 17.063], [7.161, 1.672, 22.385], [8.921, 8.068, 22.817], [0.146, 1.836, 16.82], [3.704, 9.707, 17.22], [10.158, 8.111, 12.066], [1.255, 9.581, 10.778], [1.934, 3.11, 16.804], [0.091, 9.556, 17.195], [3.767, 0.84, 14.15], [7.077, 4.202, 17.181], [1.935, 2.571, 14.712], [7.818, 2.161, 9.822], [5.292, 5.915, 14.893], [8.346, 7.945, 15.158], [5.263, 0.274, 15.427], [5.416, 4.461, 19.174], [8.01, 9.172, 13.175], [3.515, 6.932, 14.635]]}, "structure_after_r2SCAN": {"cell_angstrom": [10.5, 10.5, 28.0], "elements": "Si Si O O O Si O Si Si O O Si O O Si O O O O O O Si O O Si Si Si Si O O O Si O O O O Si O Si O O O O O Si O O O Si O O Si O Si O O Si O O O Si O Si O O O O O Si O Si O O O O Hf O Hf O Hf O O Hf O Hf Hf O O Hf O O O Hf O Hf O Hf O O O Hf O Hf O Hf Hf O Hf O O O O O O O O O O O O Hf O O O O Hf Hf O O Hf O O O Hf Hf Hf O Hf O O Hf O O O O O Pa O O O O O O O Pa O Pa Pa", "tags": "01101100010001111011011010111101100111011111110010010011101000001100010021211111222212222112121221111122111221211121212122121212122221222111221111111111111111", "positions_angstrom": [[5.265, 9.789, 6.239], [7.508, 5.761, 9.316], [10.073, 6.352, 13.794], [4.364, 3.748, 6.644], [8.515, 5.129, 10.401], [0.395, 6.728, 12.447], [2.082, 4.79, 7.294], [4.171, 7.804, 8.252], [0.012, 1.104, 6.966], [6.241, 9.293, 11.432], [4.382, 6.175, 7.972], [0.307, 8.926, 5.974], [2.952, 1.602, 7.449], [5.207, 5.02, 12.184], [10.136, 9.278, 10.838], [5.816, 2.715, 13.606], [4.65, 7.398, 12.14], [5.263, 8.869, 7.617], [9.978, 2.954, 10.927], [9.302, 0.199, 11.029], [6.665, 4.502, 8.765], [4.742, 8.763, 11.231], [1.79, 2.93, 9.177], [0.81, 10.486, 6.078], [8.802, 1.817, 11.031], [8.231, 9.89, 6.211], [2.557, 1.984, 13.32], [5.92, 6.406, 11.836], [5.724, 2.949, 10.974], [6.155, 1.448, 16.656], [0.596, 0.721, 8.464], [7.481, 2.915, 13.684], [8.856, 5.191, 15.676], [3.448, 6.298, 5.603], [4.139, 8.991, 5.313], [9.24, 10.16, 13.862], [2.36, -0.015, 11.239], [7.042, 6.936, 12.891], [2.056, 1.378, 8.782], [1.951, 6.915, 12.753], [9.391, 8.393, 9.731], [3.44, 4.285, 16.973], [6.475, 6.586, 10.296], [8.068, 2.012, 12.446], [9.998, 4.497, 10.373], [1.736, 1.108, 12.213], [1.498, 8.148, 5.183], [10.365, 4.466, 8.771], [-0.158, 5.865, 15.326], [6.758, 9.815, 5.553], [2.825, 8.132, 7.394], [6.429, 3.028, 9.528], [8.307, 6.558, 8.064], [2.994, 7.885, 5.786], [4.149, 8.244, 9.79], [2.936, 0.653, 9.885], [5.043, 3.427, 12.343], [8.932, 0.849, 6.603], [6.462, 0.008, 14.015], [9.318, 9.075, 5.285], [3.603, 5.219, 6.864], [0.397, 2.699, 6.856], [4.455, 2.186, 7.251], [5.073, 0.924, 6.414], [3.472, 3.087, 12.528], [0.318, 5.551, 11.299], [5.297, 2.321, 8.65], [10.45, 8.149, 7.393], [1.056, 3.74, 7.964], [3.594, 9.703, 11.886], [9.045, 8.014, 8.222], [8.076, 9.159, 7.644], [1.548, 5.506, 22.528], [-0.128, 4.211, 17.191], [8.543, 5.506, 22.525], [8.511, 8.325, 17.021], [8.589, 6.928, 18.489], [3.246, 5.69, 18.484], [-0.143, 6.997, 16.565], [6.764, 0.427, 18.447], [8.536, 2.697, 22.584], [1.542, 0.256, 22.534], [-0.206, 1.548, 22.162], [-0.202, 0.294, 20.578], [7.135, 6.029, 14.779], [8.55, 9.385, 21.065], [8.548, 0.258, 22.536], [-0.206, 3.021, 20.776], [3.295, 6.796, 22.16], [8.5, 9.678, 18.847], [5.011, 1.666, 18.886], [5.045, 7.946, 22.587], [6.831, 5.625, 18.457], [5.041, 0.256, 22.521], [1.568, 8.391, 17.126], [6.803, 0.289, 20.578], [1.546, 4.134, 21.057], [8.522, 4.416, 18.898], [1.348, 5.238, 15.356], [1.616, 4.435, 18.928], [5.037, 3.035, 17.408], [5.061, 9.584, 18.915], [8.541, 4.132, 21.058], [6.781, 5.542, 20.578], [-0.193, 5.722, 18.518], [3.264, 0.514, 18.503], [8.13, 2.47, 15.073], [5.038, 4.136, 21.061], [1.548, 2.698, 22.585], [1.489, 6.94, 18.57], [1.545, 7.948, 22.586], [1.928, 8.23, 15.115], [1.559, 9.667, 18.86], [3.531, 1.728, 16.681], [6.8, 8.267, 20.775], [7.596, 4.502, 13.512], [5.04, 5.504, 22.539], [6.719, 9.474, 16.956], [3.283, 0.287, 20.573], [8.404, 1.674, 18.286], [5.046, 9.378, 21.057], [5.038, 2.696, 22.585], [5.051, 6.821, 18.788], [3.296, 8.263, 20.768], [6.67, 6.861, 16.809], [3.29, 1.547, 22.154], [-0.256, 0.529, 18.325], [3.292, 3.01, 20.76], [4.79, 8.516, 15.156], [6.794, 6.796, 22.162], [-0.202, 8.267, 20.765], [-0.2, 5.544, 20.573], [6.788, 3.016, 20.766], [8.634, 3.164, 16.848], [-0.202, 6.8, 22.156], [1.547, 9.384, 21.059], [3.3, 5.54, 20.576], [5.059, 8.17, 17.331], [1.576, 1.657, 18.424], [3.342, 7.023, 16.878], [6.791, 1.55, 22.156], [8.55, 7.946, 22.588], [-0.172, 1.803, 16.659], [3.393, 9.633, 17.012], [10.044, 8.154, 12.059], [1.198, 9.511, 10.689], [1.605, 3.059, 16.615], [-0.238, 9.491, 16.992], [3.56, 0.904, 13.988], [6.722, 4.14, 16.964], [1.682, 2.61, 14.498], [7.806, 2.151, 9.76], [5.057, 5.836, 14.748], [8.073, 7.908, 15.024], [4.955, 0.191, 15.289], [5.064, 4.363, 18.958], [7.886, 9.179, 13.134], [3.295, 6.891, 14.503]]}, "run_times": ["melt and quench of 2 cells with the learned potential PET-MAD, 64 runs (158 atoms): 2,570 to 5,644 s each on 4 vCPUs (AMD EPYC, Intel Xeon).", "r²SCAN relaxation, 128 runs (158 atoms): 248 to 4,506 s each on 16 vCPUs (AMD EPYC, Intel Xeon).", "HSE06 single point, 4 runs (158 atoms): 393 to 903 s each on 16 vCPUs (AMD EPYC, Intel Xeon)."]}